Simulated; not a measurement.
{"formula": "GdI3", "space_group": "R-3", "property": "band gap", "method": {"name": "HSE06, without phonons or spin–orbit coupling, but for the values that name the coupling", "program": "dft", "known_error": "In our tests on 150 semiconductors to which it gave 1 to 4 eV, HSE06 missed the measured gap by 0.3 eV on average, and was up to about 1 eV too narrow in ionic ones."}, "notes": ["That is with the moments along c, and is only an estimate, since a magnet's band edges may be other states in the two methods.", "Coordinates of k are in the reciprocal axes of the conventional cell.", "The remaining notes are on the crystal's structure and ground state.", "r²SCAN+rVV10 can choose the wrong magnetic order, or give one to a crystal that really has none."], "values": {"band_gap_eV": 3.66, "gap_type": "indirect", "valence_top_at": "Γ", "conduction_bottom_at": "zone-boundary point k = (0.5, 0, 0.5)", "least_direct_gap_eV": 3.92, "least_direct_gap_at": "zone-boundary point k = (0.5, 0, 0.5)", "band_gap_with_spin_orbit_eV": 3.17}, "structure": {"cell": {"a": 7.559, "c": 20.842}, "sites": [["Gd", "6c", 0, 0, 0.1663], ["I", "18f", 0.0009, 0.3419, 0.4153]], "relaxed_in": "r²SCAN+rVV10", "starting_structure": "a calculated one, made by putting other elements into a structure from the Materials Project or the Crystallography Open Database and relaxing it with the learned potential PET-OMat"}, "ground_state": {"method": "r²SCAN+rVV10", "program": "dft", "energy_above_hull_meV_per_atom": 0, "band_gap_eV": 2.54, "band_gap_with_spin_orbit_eV": 2.06, "magnetic_order": "antiferromagnetic"}, "notes_on_the_results": {"notes": ["The gap with spin–orbit coupling is HSE06's, less the 0.49 eV that the coupling takes from the gap in r²SCAN+rVV10 on this structure."]}, "run_times": {"this_property": ["HSE06 single point with band energies (8 atoms, 25 k-points, bands at 3 k-points, spin-polarised): 47 s on 16 vCPUs (AMD EPYC)."]}}